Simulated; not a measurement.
{"formula": "Lu11Y5O24", "space_group": "P1", "property": "spin–orbit splittings at the band edges", "method": {"name": "r²SCAN with spin–orbit coupling", "program": "dft", "known_error": "In our tests on 11 semiconductors with no atom heavier than tellurium, r²SCAN's split-off energies were typically 5% under the measured ones (in Carrier and Wei, arXiv:cond-mat/0403409), while its gaps are usually too narrow, and its spin splittings have had only one test against measurement (Sakano et al., arXiv:1205.3005)."}, "notes": ["The bands, and so the gap, were made self-consistent with spin–orbit coupling, with no atom moved.", "r²SCAN puts lutetium's filled 4f level too high, so it may form the valence top here or mix into it, where a real crystal's doesn't.", "The remaining notes are on the crystal's structure and ground state.", "The gap in r²SCAN is typically 20 to 30% too narrow, by our tests."], "structure": {"cell": {"a": 9.028, "b": 9.042, "c": 9.042, "alpha": 109.52, "beta": 109.45, "gamma": 109.41}, "sites": [["Lu", "1a", 0, 0, 0], ["Lu", "1a", 0.0011, 0.5001, 0.5024], ["Lu", "1a", 0.2473, 0.7806, 0.0295], ["Lu", "1a", 0.2516, 0.2852, 0.5383], ["Lu", "1a", 0.2836, 0.0335, 0.8172], ["Lu", "1a", 0.4664, 0.7502, 0.7844], ["Lu", "1a", 0.4975, 0.5643, 0.0638], ["Lu", "1a", 0.5005, 0.0684, 0.5697], ["Lu", "1a", 0.7168, 0.5331, 0.7526], ["Lu", "1a", 0.7489, 0.2827, 0.0324], ["Lu", "1a", 0.9661, 0.2509, 0.7842], ["Y", "1a", 0.0339, 0.817, 0.2834], ["Y", "1a", 0.2164, 0.5323, 0.2506], ["Y", "1a", 0.5319, 0.3139, 0.2836], ["Y", "1a", 0.7507, 0.7838, 0.5354], ["Y", "1a", 0.782, 0.0338, 0.3151], ["O", "1a", 0.0173, 0.0608, 0.2639], ["O", "1a", 0.0237, 0.297, 0.58], ["O", "1a", 0.0246, 0.0268, 0.7646], ["O", "1a", 0.2058, 0.7514, 0.7604], ["O", "1a", 0.2162, 0.511, 0.9873], ["O", "1a", 0.2408, 0.0475, 0.5705], ["O", "1a", 0.2627, 0.5223, 0.5055], ["O", "1a", 0.2792, 0.0501, 0.0736], ["O", "1a", 0.2978, 0.8201, 0.3049], ["O", "1a", 0.4773, 0.2723, 0.4947], ["O", "1a", 0.4794, 0.5434, 0.3032], ["O", "1a", 0.4898, 0.5122, 0.8064], ["O", "1a", 0.5093, 0.3142, 0.0184], ["O", "1a", 0.5163, 0.8237, 0.0618], ["O", "1a", 0.5225, 0.0112, 0.7949], ["O", "1a", 0.707, 0.0151, 0.5266], ["O", "1a", 0.7184, 0.7952, 0.7774], ["O", "1a", 0.7416, 0.2423, 0.2598], ["O", "1a", 0.7616, 0.3286, 0.8081], ["O", "1a", 0.7771, 0.7694, 0.2894], ["O", "1a", 0.7957, 0.5537, 0.5498], ["O", "1a", 0.9762, 0.5524, 0.2741], ["O", "1a", 0.9786, 0.7385, 0.9979], ["O", "1a", 0.9841, 0.2467, 0.0408]], "relaxed_in": "r²SCAN", "starting_structure": "a guess, made by putting other elements into another crystal's structure, and relaxing or resizing it with learned potentials"}, "values": {"r²SCAN_gap_without_the_coupling_eV": 4.21, "r²SCAN_gap_with_the_coupling_eV": 4.03, "valence_top_at": "Γ", "conduction_bottom_at": "Γ", "valence_spin_splitting_meV": 8, "valence_spin_splitting_coefficient_α_eV_Å": 0.08, "conduction_spin_splitting_meV": 0, "conduction_spin_splitting_coefficient_α_eV_Å": "under 0.05"}, "ground_state": {"method": "r²SCAN", "program": "dft", "energy_above_hull_meV_per_atom": 3, "magnetic_order": "none"}, "notes_on_the_results": {"notes": ["Without the coupling, neither edge is a threefold level that lies clear of the other bands, so no split-off energy is given.", "Spins at the valence edge: the band's two branches lie 8.0 meV apart. The edge lies 0.050 Å⁻¹ from Γ, where time reversal makes them meet, and under 1 meV higher than the band there. Near Γ they part by 2αk, with a linear coefficient α of 0.08 eV Å roughly along [3 −1 3] and 0.06 across it. The spins turn the opposite way to k as k goes round the point, in Dresselhaus's pattern. Their component along any one axis makes up at most 60% of their squared length, with each direction of k weighted by its splitting squared. But the spin–orbit field that splits the branches keeps less to one axis than the spins do, since they follow it more fully along some axes than along others. The field's share, which is the largest α² over the sum of α² along α's three principal axes, is 47%, and counts as the overall share. Rashba's pattern makes up 9% of the spins' squared length, with the same weights.", "Spins at the conduction edge: the band's two branches lie within 1 meV of each other. Near Γ they have no splitting that is linear in k, or one with a coefficient under 0.05 eV Å."]}, "run_times": {"this_property": ["r²SCAN+SOC single point with band energies (40 atoms, 3×3×3 k-mesh, with a search for the band edges over many further k-points): 6.8 min on 16 vCPUs (AMD EPYC)."]}}